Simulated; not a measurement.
{"formula": "Rb4KBr5", "space_group": "Immm", "property": "refractive index and optical absorption", "method": {"name": "r²SCAN+rVV10 by independent particles, moved to HSE06's gap, without excitons, local fields, phonons or spin–orbit coupling", "program": "dft", "known_error": "In our tests on 54 crystals with direct gaps over 1.2 eV, it missed the refractive index measured below the gap by 3% on average, while Abbe numbers were about a quarter too high, and absorption near the edge was often only half the measured."}, "notes": ["The onsets rest on HSE06's gap, which is too narrow in such halides, and leave out excitons, which lower a real edge and so take back part of that error. In our tests on five, that gap lay from 1.5 eV under the measured edge of absorption to 0.3 above it.", "The remaining notes are on the crystal's structure and ground state.", "The gap of a halide in r²SCAN+rVV10 is typically 25 to 35% too narrow, by our tests."], "caution": "Some of these results are doubtful; see the notes after them.", "values": {"refractive_index_at_long_wavelengths": 1.6, "electronic_permittivity": 2.57, "refractive_index_at_589_nm": 1.62, "refractive_index_at_589_nm_by_polarisation": {"along a": 1.62, "along b": 1.62, "along c": 1.63}, "birefringence_at_long_wavelengths": 0.0, "birefringence_at_589_nm": 0.0, "abbe_number": 39, "onset_of_direct_absorption_at_1_per_μm_eV": 5.56, "onset_above_band_gap_eV": 0.02, "onset_of_direct_absorption_at_10_per_μm_eV": 6.33, "direct_absorption_at_589_nm_per_μm": 0, "efficiency_of_an_ideal_solar_cell_0.5_μm_thick_by_direct_absorption_percent": 0.0}, "structure": {"cell": {"a": 4.792, "b": 6.795, "c": 24.016}, "sites": [["Rb", "4i", 0, 0, 0.1973], ["Rb", "4i", 0, 0, 0.4004], ["K", "2a", 0, 0, 0], ["Br", "2d", 0.5, 0, 0.5], ["Br", "4j", 0.5, 0, 0.0948], ["Br", "4j", 0.5, 0, 0.2987]], "relaxed_in": "r²SCAN+rVV10", "starting_structure": "a calculated one from the Alexandria database"}, "ground_state": {"method": "r²SCAN+rVV10", "program": "dft", "energy_above_hull_meV_per_atom": 5, "magnetic_order": "none"}, "notes_on_the_results": {"notes": ["Every transition is moved up by 0.66 eV, which makes the least direct gap 5.54 eV, as in HSE06. That is also its band gap.", "The transition across r²SCAN+rVV10's least direct gap, at Γ, is allowed: its Kane energy 2|p|²/m is 6.93 eV, as a mean over polarisations (6.7 along a, 7.0 along b and 7.1 along c). That is summed over the 3 transitions within about 0.03 eV of the lowest.", "The polarisations' onsets lie close together: their spread, from where one reaches 1 per μm to where all do, is 0.01 eV.", "Up to 13 eV, the mean ε₂, smoothed by 0.1 eV, has peaks of 4.4 at 8.2 eV and 4.4 at 10.6 eV.", "Spin–orbit coupling, which is left out, narrows the least direct gap by 0.17 eV, and may move the onsets by as much."]}, "run_times": {"this_property": ["HSE06 single point with band energies (10 atoms, 15 k-points, bands at 5 k-points): 19 s on 16 vCPUs (Intel Xeon).", "r²SCAN+rVV10 single point with independent-particle optics (10 atoms, 40 k-points, 20-point k-mesh for the optics, 106 bands, k·p interpolation between the k-points): 97 s on 4 vCPUs (Intel Xeon).", "r²SCAN+rVV10 single point with independent-particle optics (10 atoms, 40 k-points, 1 k-point for the optics, 35 empty bands): 47 s on 4 vCPUs (Intel Xeon).", "Together these used 15 vCPU-minutes."]}}